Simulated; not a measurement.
{"conductor": "CoSi2 (fluorite)", "boundary": "Σ9 (221)[1-10] symmetric tilt boundary", "disorientation_deg": 38.9, "guest": "Al in place of Si", "series": ["The resistance that guests add to the Σ9 (221)[1-10] symmetric tilt boundary of CoSi2 (fluorite)", "The resistance that Al adds to conductors' grain boundaries"], "method": "Landauer transmission at zero bias between two semi-infinite perfect crystals, from plane-wave PAW DFT in our DFT code, in r²SCAN, PBEsol and LAK (the meta-GGA of Lebeda, Aschebrock and Kümmel), all on one structure. The junction's potential comes from a slab of 166 atoms, with about 15 Å or more of each crystal, k-points that span 38 Å or more, a Gaussian smearing of 0.1 eV and no search for lower electronic states. Each crystal's potential comes from a bulk run of its own. The plane waves fade out smoothly around 510 eV in r²SCAN, 390 eV in PBEsol and 570 eV in LAK. The conductance per area, G, is averaged over the electrons' energies at 300 K, with the atoms at rest, and is summed over 566 inequivalent k-points in r²SCAN, which the program refined. With G₁ and G₂ the perfect crystals' ballistic conductances, the specific resistance is 1/G − (1/G₁ + 1/G₂)/2, a formula that takes the arriving electrons' directions to be randomised. 1 fΩ m² is 10⁻¹⁵ Ω m². Those sizes and methods are of the cell with 2.36 guests per nm². The clean boundary has the same cutoffs, in its own repeat.", "structure_found_by": "The clean boundary is flat, ordered and at 0 K. 718 trials on interatomic potentials, ranked by the learned potential PET-MAD, proposed its forms, at the crystal's own composition. r²SCAN relaxed the best in a periodic bicrystal, whose boundaries are about 12 Å apart, and this is the lowest that ended soundly, or the simplest that ties with it. It was then set between two perfect crystals at r²SCAN's lattice, which were held at the offset of that bicrystal's grains, and r²SCAN relaxed the 19 Å between them again, in a slab with about 7 Å or more of each. At 0.79 guests per nm², a learned potential proposed the guest's sites, r²SCAN relaxed 7 of them, and the lowest sound one was taken. Each denser cell starts from that site in a smaller repeat, with no new search, so it needn't be the lowest form at its coverage, and whether it would form wasn't calculated. Every cell was relaxed as a bicrystal with guests at one of its two boundaries, whose grains could part and slide, and then between perfect crystals as the clean one was. The guests are an ordered array, and not a random one. The dilute guest had no moment over 0.1 μB, so no cell has spin.", "tests": "On 15 ordered grain boundaries in 11 conductors, 25 Å of each crystal in the slab changed the resistance by at most 0.5%. Relaxing a region about 10 Å thicker around each of those boundaries changed its resistance by at most 2%. As a second code, SIESTA with TBtrans repeated 200 of our smaller ordered boundaries in PBEsol, on the same structures and by the same formula. Of those, 95 had a guest, and 183 were drawn at random. It gave no result on 2 more. Our DFT code's whole resistance differed from SIESTA's by a median 1.3%, and by at most 20%. In seven null tests, in which the guest was the host's own atom in a shaken supercell, the resistance came within 1.5% of the clean boundary's, and our margin for a real change is twice that. Without the refined run, what the guests add in the main method moved by a median 0.2% of the clean boundary's resistance, and by at most 3%, in 51 cells of 19 cases. A null test at copper's coherent twin was then 3.6% off, so without that run the margin is 7% at a boundary that reflects under a tenth.", "lab_check": "We found no usable measurement of what a known amount of an impurity adds to a boundary's resistance. On elemental metals' clean boundaries this method missed its lab check, as in earlier studies, since real polycrystals resisted up to several times as much.", "the_dilute_site": {"about": "In r²SCAN, PBEsol and RPBE, on r²SCAN's structures, scaled to each method's lattice, at a fixed length and at 0 K. A negative energy favours the boundary over the guest's lowest such site in the bulk. In 20 tests, twice the area moved such an energy by about 0.04 eV on average (3 to 6% of the mean size), and by 0.2 eV at most. The lab check above isn't of these energies.", "sort": "in place of Si", "distance_from_the_boundary's_plane_A": 0.81, "segregation_energy_eV": {"r²SCAN": -0.39, "PBEsol": -0.36, "RPBE": -0.33}}, "by_coverage": [{"guests_per_nm2": 0.79, "guests'_spacing_along_their_rows_and_between_those_A": [11.3, 11.2], "doubts": ["Some of these results are doubtful; see the notes after them."], "results": {"r²SCAN": {"specific_resistance_fOhm_m2": 1.9, "conductance_per_fOhm_m2": 0.3197, "perfect_crystal's_ballistic_conductance_per_fOhm_m2": 0.813, "percent_of_channels_reflected": 60.7, "program's_estimate_of_the_k_sum's_error_in_the_conductance_percent": 0.8}, "PBEsol": {"specific_resistance_fOhm_m2": 1.81, "conductance_per_fOhm_m2": 0.3299, "perfect_crystal's_ballistic_conductance_per_fOhm_m2": 0.82, "percent_of_channels_reflected": 59.8, "program's_estimate_of_the_k_sum's_error_in_the_conductance_percent": 0.8}, "LAK": {"specific_resistance_fOhm_m2": 1.97, "conductance_per_fOhm_m2": 0.3117, "perfect_crystal's_ballistic_conductance_per_fOhm_m2": 0.807, "percent_of_channels_reflected": 61.4, "program's_estimate_of_the_k_sum's_error_in_the_conductance_percent": 0.9}}, "clean_boundary's_specific_resistance_fOhm_m2": {"r²SCAN": 1.98, "PBEsol": 1.9, "LAK": 2.05}, "added_resistance_fOhm_m2": {"r²SCAN": -0.08, "PBEsol": -0.08, "LAK": -0.09}, "added_as_percent_of_the_clean": {"r²SCAN": -4, "PBEsol": -4, "LAK": -4}, "agreement": "All 3 methods with a value have it lower the resistance, by 4%.", "in_r²SCAN": {"guest's_neighbours_within_1.25_times_its_shortest_bonds_A": {"Co": [2.42, 2.42, 2.43, 2.52], "Si": [2.65, 2.66, 2.68, 2.68, 2.79, 2.79]}, "widening_over_the_clean_boundary_A": 0.02, "grains'_slide_from_the_start_A": 0.02, "largest_change_in_a_distance_under_3.5_A_from_the_start_A": 0.02, "guest's_Bader_charge_e": 2.11}, "notes_on_the_results": {"doubts": ["In r²SCAN and PBEsol and LAK this cell or the clean one lacks the second, refined self-consistent run, so their difference is less sure."]}}, {"guests_per_nm2": 2.36, "guests'_spacing_along_their_rows_and_between_those_A": [3.8, 11.3], "doubts": ["Some of these results are doubtful; see the notes after them."], "results": {"r²SCAN": {"specific_resistance_fOhm_m2": 1.76, "conductance_per_fOhm_m2": 0.3343, "perfect_crystal's_ballistic_conductance_per_fOhm_m2": 0.813, "percent_of_channels_reflected": 58.9, "program's_estimate_of_the_k_sum's_error_in_the_conductance_percent": 0.7}, "PBEsol": {"specific_resistance_fOhm_m2": 1.68, "conductance_per_fOhm_m2": 0.3443, "perfect_crystal's_ballistic_conductance_per_fOhm_m2": 0.82, "percent_of_channels_reflected": 58.0, "program's_estimate_of_the_k_sum's_error_in_the_conductance_percent": 0.8}, "LAK": {"specific_resistance_fOhm_m2": 1.82, "conductance_per_fOhm_m2": 0.3267, "perfect_crystal's_ballistic_conductance_per_fOhm_m2": 0.807, "percent_of_channels_reflected": 59.5, "program's_estimate_of_the_k_sum's_error_in_the_conductance_percent": 0.7}}, "clean_boundary's_specific_resistance_fOhm_m2": {"r²SCAN": 1.98, "PBEsol": 1.9, "LAK": 2.05}, "added_resistance_fOhm_m2": {"r²SCAN": -0.22, "PBEsol": -0.21, "LAK": -0.23}, "added_as_percent_of_the_clean": {"r²SCAN": -11, "PBEsol": -11, "LAK": -11}, "agreement": "All 3 methods with a value have it lower the resistance, by 11%.", "in_r²SCAN": {"guest's_neighbours_within_1.25_times_its_shortest_bonds_A": {"Co": [2.42, 2.42, 2.44, 2.52], "Si": [2.65, 2.71, 2.71, 2.71, 2.81, 2.81]}, "widening_over_the_clean_boundary_A": 0.06, "grains'_slide_from_the_start_A": 0.1, "largest_change_in_a_distance_under_3.5_A_from_the_start_A": 0.11, "guest's_Bader_charge_e": 2.09}, "notes_on_the_results": {"doubts": ["In r²SCAN and PBEsol and LAK this cell or the clean one lacks the second, refined self-consistent run, so their difference is less sure."]}}], "the_boundary": {"about": "In r²SCAN, for the clean boundary in the periodic bicrystal. A bond joins unlike atoms within 2.88 Å. An atom is disturbed if its neighbours lie, as a root mean square, over a tenth of the shortest bond from their places in either grain.", "lattice_constants_A": [5.316, 5.316, 5.316], "energy_J_m2": 0.974, "excess_volume_A3_per_A2": 0.09, "repeat's_area_A2": 42.4, "the_boundary's_plane_is": "a glide plane", "disturbed_atoms_per_nm2": 51.9, "net_bonds_missing_per_nm2": 9.4, "shortest_distances_A": {"bicrystal": {"Co–Co": 2.78, "Co–Si": 2.17, "Si–Si": 2.36}, "bulk": {"Co–Co": 3.76, "Co–Si": 2.3, "Si–Si": 2.66}}}, "structure_at_2.36_guests_per_nm2": {"guest's_place_among_the_atoms_between_counted_from_0": 29, "repeat_in_the_plane_A": [[3.7587, 0.0, 0.0], [0.0, 11.276, 0.0]], "lower_crystal": {"fills_the_heights_below_A": 2.927, "vectors_A": [[-3.7587, 0.0, 0.0], [0.0, -11.276, 0.0], [1.8793, 3.1322, 0.8859]], "atoms_A": [["Co", 0.927, 1.887, -0.395], ["Si", 0.927, 1.26, 1.819], ["Si", 0.927, 0.008, 6.249]]}, "atoms_between_A": [["Co", 0.927, 3.141, 3.15], ["Si", 2.807, 1.888, 3.587], ["Si", 0.927, 7.527, 3.599], ["Co", 2.807, 6.278, 4.032], ["Si", 0.927, 5.026, 4.475], ["Si", 2.807, 10.661, 4.484], ["Co", 0.927, 9.408, 4.917], ["Si", 2.807, 8.151, 5.376], ["Si", 0.927, 2.525, 5.368], ["Co", 2.807, 1.269, 5.803], ["Si", 0.927, 0.012, 6.256], ["Si", 2.807, 5.663, 6.245], ["Co", 0.927, 4.415, 6.697], ["Si", 2.807, 3.146, 7.116], ["Si", 0.927, 8.776, 7.128], ["Co", 2.807, 7.529, 7.602], ["Si", 2.807, 0.637, 8.022], ["Si", 0.927, 6.274, 8.062], ["Co", 0.927, 10.645, 8.466], ["Si", 0.927, 3.776, 8.884], ["Si", 2.806, 9.41, 8.932], ["Co", 2.807, 2.528, 9.326], ["Si", 2.807, 6.936, 9.776], ["Si", 0.927, 1.279, 9.81], ["Co", 0.927, 5.657, 10.328], ["Si", 2.807, 4.418, 10.447], ["Si", 0.927, 10.018, 10.662], ["Co", 2.806, 8.775, 11.208], ["Si", 0.927, 7.619, 11.471], ["Al", 2.806, 2.095, 11.73], ["Co", 0.927, 0.59, 11.962], ["Si", 2.807, 10.728, 12.306], ["Si", 2.804, 4.94, 12.777], ["Co", 0.925, 6.153, 13.096], ["Si", 2.804, 7.489, 13.344], ["Si", 0.925, 1.95, 13.673], ["Co", 2.804, 3.106, 14.042], ["Si", 0.925, 4.335, 14.464], ["Si", 2.803, 9.902, 14.519], ["Co", 0.924, 11.162, 14.656], ["Si", 0.924, 6.786, 15.263], ["Si", 2.804, 1.18, 15.3], ["Co", 2.804, 8.034, 15.637], ["Si", 0.924, 9.301, 16.127], ["Si", 2.804, 3.694, 16.239], ["Co", 0.924, 4.936, 16.659], ["Si", 0.924, 0.511, 16.975], ["Si", 2.804, 6.197, 17.054], ["Co", 2.804, 1.754, 17.477], ["Si", 2.804, 8.662, 17.891], ["Si", 0.924, 3.021, 17.948], ["Co", 0.924, 9.926, 18.325], ["Si", 2.804, 11.169, 18.817], ["Si", 0.924, 5.559, 18.848], ["Co", 2.803, 6.819, 19.267], ["Si", 0.924, 8.067, 19.693], ["Si", 2.803, 2.401, 19.696], ["Co", 0.924, 3.662, 20.152], ["Si", 2.803, 4.92, 20.582], ["Si", 0.924, 10.548, 20.564], ["Co", 2.803, 0.522, 21.029], ["Si", 0.924, 1.774, 21.465], ["Si", 2.803, 7.425, 21.483], ["Co", 0.924, 8.676, 21.914]], "upper_crystal": {"fills_the_heights_above_A": 22.137, "vectors_A": [[3.7587, 0.0, 0.0], [0.0, 11.276, 0.0], [-1.8793, -3.1322, 0.8859]], "atoms_A": [["Co", 2.803, 9.297, 12.17], ["Si", 2.803, 9.923, 14.385], ["Si", 2.803, 11.176, 18.815]]}}, "run_times": ["r²SCAN relaxation between two leads, in our DFT code (112 atoms): 14 s on one H200.", "r²SCAN relaxation of a bicrystal and its third vector, in our DFT code, 4 runs (84 to 252 atoms): 21 to 187 s each on 32 vCPUs (AMD EPYC, Intel Xeon).", "r²SCAN relaxation between two leads, in our DFT code, 2 runs (112 to 336 atoms): 400 to 569 s each on 32 vCPUs (AMD EPYC, Intel Xeon).", "r²SCAN transmission in our DFT code (498 atoms): 820 s on one H100.", "PBEsol transmission in our DFT code (498 atoms): 667 s on one H100.", "LAK transmission in our DFT code (498 atoms): 3,032 s on one H100.", "r²SCAN transmission in our DFT code, 2 runs (166 atoms): 601 to 3,698 s each on 32 vCPUs (AMD EPYC, Intel Xeon).", "PBEsol transmission in our DFT code, 2 runs (166 atoms): 868 to 7,276 s each on 32 vCPUs (AMD EPYC 9755, Intel Xeon).", "LAK transmission in our DFT code, 2 runs (166 atoms): 1,229 to 4,187 s each on 32 vCPUs (AMD EPYC, AMD EPYC 9755)."]}